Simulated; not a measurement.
{"formula": "LiNpCu2P2", "space_group": "P-3m1", "property": "Mössbauer parameters", "of": {"nucleus": "237Np"}, "method": {"name": "r²SCAN", "program": "dft", "known_error": "In our tests its isomer shifts missed 6 measured ones by 6 mm/s on average, of a range of 92."}, "notes": ["The parameters are for atoms at rest. They are calculated with harder PAW data than usual. Velocities are for the γ ray of 59.54 keV. The coupling is eQVzz, for the ground level's tabulated quadrupole moment Q of +3886 mb (Stone, IAEA, INDC(NDS)-0833, 2021).", "The isomer shift is against NpAl₂, from the density at the nucleus by a straight line that is fitted to the measured shifts of 6 sites. So few sites, of which only one is in a metal, make the known error itself unsure. The one of Np(VI) was missed by 16 mm/s when it was left out of the fit. We haven't compared this nucleus's calculated couplings with measured ones.", "Spin–orbit coupling is left out, which can move the gradients at and beside Np. In our tests it moved some heavy elements' by next to nothing, and Bi's in Bi₂Se₃ by over half.", "The gradients are those of the magnetic state, whose order, uneven filling of the orbitals or slight distortion can give a site a gradient or an asymmetry that the structure's symmetry forbids.", "The remaining notes are on the crystal's structure and ground state.", "A partly filled 5f shell has several states in r²SCAN, and a calculation can end in one that is up to 0.1 eV per atom above the lowest, with another gap and another ranking of the magnetic orders. In our tests, r²SCAN's volumes for metals with moments on uranium, plutonium or americium ran from 6% too small to 15% too large.", "The ground state's moments on neptunium are the spins alone, without the orbital moments that spin–orbit coupling brings. The real moments on neptunium, and their order, may be quite different, and in many such metals they vanish.", "DFT can miss strong correlation in the 5f bands of neptunium, so the real states at the Fermi level may be quite different.", "r²SCAN can give a metal moments that are too large, or that the real one lacks, and can choose the wrong order."], "values": {"sites": {"Np": {"isomer_shift_mm_per_s": 20, "quadrupole_coupling_mm_per_s": null}}}, "structure": {"cell": {"a": 3.986, "c": 6.658}, "sites": [["Li", "1a", 0, 0, 0], ["Np", "1b", 0, 0, 0.5], ["Cu", "2d", "1/3", "2/3", 0.1602], ["P", "2d", "1/3", "2/3", 0.7669]], "relaxed_in": "r²SCAN", "starting_structure": "a calculated one, made by putting other elements into a structure from the Materials Project or the Crystallography Open Database and relaxing it with the learned potential PET-OMat"}, "ground_state": {"method": "r²SCAN", "program": "dft", "energy_above_hull_meV_per_atom": 0, "magnetic_order": "ferromagnetic"}, "notes_on_the_results": {"notes": ["At Np the calculation gives a quadrupole coupling eQVzz of +4.76 mm/s, from Vzz = +2.43 along c and η = 0, with Vzz in 10²¹ V/m².", "No quadrupole coupling is given as a value, since the f shell may be partly filled, and this calculation can't be relied on for which of its orbitals are filled.", "No hyperfine field is given, since at Np it usually comes mostly from the 5f electrons' orbital moment, which needs spin–orbit coupling."]}, "run_times": {"this_property": ["r²SCAN single point with electric field gradients, 2 runs (6 atoms, spin-polarised, 800 eV cutoff): 41 s (2,430 k-points) and 98 s (5,616 k-points) on 16 vCPUs (Intel Xeon)."]}}